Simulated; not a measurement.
{"formula": "K3Cu3Th2S7", "space_group": "Cmcm", "property": "relaxed structure and ground state", "method": {"name": "vdW-DF3-opt2", "program": "VASP 6.6.1", "in_general": "The crystal is relaxed with density functional theory in VASP, a plane-wave PAW code, using vdW-DF3-opt2, a nonlocal van der Waals functional, with spin. DFT starts from a learned potential's guess (PET-MAD or PET-OMat) where that lies near the starting structure, and from the starting structure too where the guess goes far. A few collinear magnetic orders are tried wherever a moment survives, and the relaxation keeps the starting symmetry unless such an order lowers it. All this is at 0 K, for perfectly ordered crystals, without zero-point energy, spin–orbit coupling or a Hubbard U. VASP gives the energies, forces and stresses, and our own optimiser moves the atoms and the cell, with the stress corrected for the finite cutoff.", "caveats": ["Its structure was published in Pbcn, which lies within 0.1 Å of Cmcm, the group used here."]}, "notes": ["Thorium has no stable isotope, so this crystal is radioactive."], "structure": {"cell": {"a": 4.032, "b": 13.941, "c": 24.537}, "sites": [["K", "4c", 0, 0.0684, 0.25], ["K", "8f", 0, 0.4543, 0.5614], ["Cu", "4c", 0, 0.3408, 0.25], ["Cu", "8f", 0, 0.2633, 0.0379], ["Th", "8f", 0, 0.1899, 0.6419], ["S", "4c", 0, 0.7465, 0.25], ["S", "8f", 0, 0.1396, 0.5318], ["S", "8f", 0, 0.1792, 0.1206], ["S", "8f", 0, 0.4378, 0.1728]], "relaxed_in": "vdW-DF3-opt2", "starting_structure": "a calculated one from the Materials Project", "before_relaxation": {"space_group": "Cmcm", "cell": {"a": 4.068, "b": 14.262, "c": 24.76}, "sites": [["K", "4c", 0, 0.0692, 0.25], ["K", "8f", 0, 0.4539, 0.5622], ["Cu", "4c", 0, 0.3406, 0.25], ["Cu", "8f", 0, 0.2633, 0.0376], ["Th", "8f", 0, 0.1908, 0.6419], ["S", "4c", 0, 0.7488, 0.25], ["S", "8f", 0, 0.1426, 0.5326], ["S", "8f", 0, 0.1825, 0.12], ["S", "8f", 0, 0.4334, 0.1726]]}}, "values": {"volume_Å3_per_atom": 22.98, "density_g_per_cm3": 4.8, "formation_energy_eV_per_atom": -1.403, "band_gap_eV": 1.37, "least_direct_gap_eV": 1.37, "magnetic_order": "none"}, "measured": ["Measured at an unlisted temperature, in space group Pbcn: a = 4.051 Å, b = 14.023 Å and c = 24.633 Å (Selby et al., Inorganic Chemistry, 2005; COD 4309517). The relaxed volume is 1.4% smaller. The relaxed crystal is more symmetric than the measured one: its cell's shape differs by strains of up to 0.1%, and its atoms are displaced by up to 0.06 Å. The measured crystal has twice as many atoms in its primitive cell."], "notes_on_the_results": {"notes": ["Relaxed K₃Cu₃Th₂S₇: space group Cmcm, 30 atoms in the primitive cell, 22.98 Å³ per atom, 4.80 g/cm³", "Neighbours: K1 has 8 S (2 at 3.20, 4 at 3.31 and 2 at 3.53 Å). K2 has 7 S at 3.10 to 3.36 Å and 1 K at 3.27 Å. Cu1 has 4 S (2 at 2.33 and 2 at 2.41 Å) and 4 Th at 3.36 Å [CuS₄ tetrahedron]. Cu2 has 4 S (1 at 2.34 and 3 at 2.43 Å), 2 Cu at 2.77 Å and 2 Th at 3.32 Å [CuS₄ tetrahedron, angles 105 to 112°]. Th has 6 S (2 at 2.77, 3 at 2.79 and 1 at 2.80 Å) and 4 Cu (2 at 3.32 and 2 at 3.36 Å) [ThS₆ octahedron, angles 87 to 96°]. S1 has 2 Cu at 2.41 Å (114° apart), 2 Th at 2.80 Å and 2 K at 3.20 Å. S2 has 3 Cu at 2.43 Å, 1 Th at 2.79 Å and 4 K (2 at 3.32 and 2 at 3.36 Å). S3 has 1 Cu at 2.34 Å, 2 Th at 2.77 Å and 3 K (2 at 3.10 and 1 at 3.53 Å). S4 has 1 Cu at 2.33 Å, 2 Th at 2.79 Å and 3 K (1 at 3.12 and 2 at 3.31 Å). The shortest K–Cu distance is 3.61 Å.", "Formation energy: −1.403 eV per atom, from bcc K (space group Im-3m), fcc Cu (space group Fm-3m), fcc Th (space group Fm-3m) and orthorhombic S₈ (space group Fddd).", "Magnetism: no moments survive from a start with parallel spins.", "Band gap (vdW-DF3-opt2): 1.37 eV, direct, at the zone-boundary point k = (0, 1, 0). Here k is in the reciprocal axes of the conventional cell."]}, "run_times": {"this_calculation": ["The learned potential PET-MAD, first guess at the structure, which DFT may not use (30 atoms): 20 s on 4 vCPUs (AMD EPYC).", "VASP, vdW-DF3-opt2 single point, 2 runs (30 atoms): 4.6 min (12 k-points, spin-polarised, light settings) and 9.9 min (40 k-points) on 32 vCPUs.", "The learned potential PET-OMat, finite-difference Hessian to precondition DFT's relaxation (30 atoms): 10 s on 4 vCPUs (Intel Xeon).", "VASP, vdW-DF3-opt2 relaxation (30 atoms, 12 k-points, 4 steps): 13 min on 32 vCPUs (AMD EPYC).", "VASP, vdW-DF3-opt2 single point with band energies (30 atoms, 20 k-points, bands at 59 k-points): 15 min on 32 vCPUs (AMD EPYC).", "Together these used 22 vCPU-hours."]}}